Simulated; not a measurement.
{"formula": "Ca2BiF", "space_group": "P2_1/c", "property": "band gap", "method": {"name": "HSE06, without phonons or spin–orbit coupling, but for the values that name the coupling", "program": "dft", "known_error": "In our tests on 56 compounds of Tl, Pb or Bi, HSE06 without spin–orbit coupling missed the measured gap by 0.5 eV on average, and was usually too wide."}, "notes": ["The change that spin–orbit coupling makes to the gap is from HSE06 made self-consistent with it.", "In our tests on 16 gaps under 4 eV, HSE06 with the coupling was 0.2 eV narrower than measured on average, and it can be 1 eV narrower in an ionic crystal."], "values": {"band_gap_eV": 1.56, "gap_type": "direct", "valence_top_at": "Γ", "conduction_bottom_at": "Γ", "least_direct_gap_eV": 1.56, "band_gap_with_spin_orbit_eV": 1.13, "least_direct_gap_with_spin_orbit_eV": 1.13}, "structure": {"cell": {"a": 9.001, "b": 6.67, "c": 7.064, "beta": 101.91}, "sites": [["Ca", "4e", 0.0428, 0.2398, 0.3807], ["Ca", "4e", 0.3574, 0.5064, 0.2185], ["Bi", "4e", 0.2821, 0.5113, 0.688], ["F", "4e", 0.0993, 0.0449, 0.6561]], "relaxed_in": "r²SCAN+rVV10", "starting_structure": "a calculated one from the Alexandria database"}, "ground_state": {"method": "r²SCAN+rVV10", "program": "dft", "energy_above_hull_meV_per_atom": 18, "band_gap_eV": 1.48, "band_gap_with_spin_orbit_eV": 1.06, "magnetic_order": "none"}, "run_times": {"this_property": ["HSE06 single point with band energies (16 atoms, 40 k-points, bands at 4 k-points): 19 s on 32 vCPUs (AMD EPYC).", "HSE06 single point with band energies (16 atoms, 12 k-points, bands at 1 k-point): 13 s on 16 vCPUs (AMD EPYC).", "HSE06+SOC single point with band energies (16 atoms, 12 k-points, bands at 1 k-point): 42 s on 32 vCPUs (AMD EPYC).", "Together these used 36 vCPU-minutes."]}}